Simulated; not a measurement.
{"formula": "MgRu2Sb2", "space_group": "I4/mmm", "property": "relaxed structure and formation energy", "method": {"name": "r²SCAN", "program": "dft", "known_error": "On compounds other than oxides and halides in our tests, it missed measured formation enthalpies by 0.06 eV per atom and volumes by 1.6% on average. Its competing phases and elements may have used any of our builds. Put on one zero, their energies agreed within 0.13 meV per atom in nine of ten, but about one magnetic run in fifty ended in another state."}, "notes": ["A learned potential took the relaxation's first steps, and DFT finished it. No distortion of lower symmetry was looked for, except any that an order of spins or orbitals brings, so the crystal may be unstable against one.", "The values with spin–orbit coupling rest on a further run, with no atom moved. All the others leave it out.", "The hull is built from a list of measured and predicted phases of these elements, in the same method. Most of those were relaxed by a learned potential and then loosely by DFT, which in a few left the potential's cell as it was.", "In our tests the cohesive energies of 22 transition metals missed by 0.4 eV per atom on average, and a compound carries its elements' errors in proportion.", "The states at the Fermi level are averaged over about 0.1 eV.", "The formation energy is relative to hcp Mg, hcp Ru and rhombohedral Sb.", "Our list of phases has no other structure of this formula, so none was compared."], "caution": "Some of these results are doubtful; see the notes after them.", "values": {"formation_energy_eV_per_atom": 0.007, "energy_above_hull_meV_per_atom": 311, "cohesive_energy_eV_per_atom": 3.87, "band_gap_eV": 0.0, "states_at_fermi_level_per_eV_per_atom": 0.37, "unenhanced_sommerfeld_coefficient_mJ_per_K2_per_mol_of_atoms": 0.87, "density_g_per_cm3": 7.46, "volume_Å3_per_atom": 20.92, "magnetic_order": "none", "formation_energy_with_spin_orbit_eV_per_atom": 0.012, "band_gap_with_spin_orbit_eV": 0.0, "states_at_fermi_level_with_spin_orbit_per_eV_per_atom": 0.37, "dimensions_of_bonding": 3, "is_polar": false, "nearest_neighbours_Å": {"Ru–Sb": 2.55, "Mg–Sb": 3.42}, "neighbours": {"Mg": "8 Sb at 3.42 Å and 8 Ru at 3.47 Å [2 more Sb at 3.95 Å]", "Ru": "4 Sb at 2.55 Å, 4 Ru at 3.13 Å and 4 Mg at 3.47 Å", "Sb": "4 Ru at 2.55 Å, 1 Sb at 2.79 Å and 4 Mg at 3.42 Å [1 more Mg at 3.95 Å]"}, "lowest_mixture_of_other_formulas": [{"formula": "MgRuSb", "space_group": "P4/nmm", "share_of_atoms": 0.6, "formation_energy_eV_per_atom": -0.364, "structure_is_from": "Alexandria"}, {"formula": "RuSb2", "space_group": "Pnnm", "share_of_atoms": 0.3, "formation_energy_eV_per_atom": -0.286, "structure_is_from": "the Materials Project"}, {"formula": "Ru", "share_of_atoms": 0.1}], "energy_above_that_mixture_meV_per_atom": 311}, "structure": {"cell": {"a": 4.422, "c": 10.698}, "sites": [["Mg", "2a", 0, 0, 0], ["Ru", "4d", 0, 0.5, 0.25], ["Sb", "4e", 0, 0, 0.3694]], "relaxed_in": "r²SCAN", "before_relaxation": {"source": "a guess, made by putting other elements into a known structure and scaling its cell", "space_group": "I4/mmm", "cell": {"a": 4.279, "c": 10.892}, "sites": [["Mg", "2a", 0, 0, 0], ["Ru", "4d", 0, 0.5, 0.25], ["Sb", "4e", 0, 0, 0.3636]]}}, "notes_on_the_results": {"notes": ["In a separate calculation of its elastic constants at 0 K, a strain lowered the structure's energy, so it came out mechanically unstable. These values are for it undistorted.", "No lower state came from starting with parallel spins."]}, "run_times": {"relaxation_and_ground_state": ["The learned potential PET-MAD, first guess at the structure, which DFT may not use (5 atoms): 10 s on 4 vCPUs (Intel Xeon).", "r²SCAN single point, 4 runs (5 atoms): from 6 s (75 k-points, spin-polarised) to 10 s (288 k-points, spin-polarised, light settings) on 4 vCPUs, summing to 30 s.", "r²SCAN relaxation, 2 runs (5 atoms): 13 s (400 k-points, 7 steps) and 17 s (864 k-points, 5 steps) on 4 vCPUs (AMD EPYC).", "r²SCAN single point with band energies (5 atoms, 512 k-points, bands at 184 k-points): 14 s on 4 vCPUs (Intel Xeon).", "r²SCAN single point with density of states (5 atoms, 243 k-points, 1,944-point k-mesh for the density of states): 12 s on 4 vCPUs (AMD EPYC).", "r²SCAN+SOC single point with density of states (5 atoms, 243 k-points, 1,944-point k-mesh for the density of states): 14 s on 16 vCPUs (AMD EPYC).", "Together these used 10 vCPU-minutes."]}}